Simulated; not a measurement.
{"subject": "Diffusion of one Zr adatom on bare anatase TiO₂(101)", "series": ["Adatoms on bare anatase TiO₂(101), in which the adatom changes", "Zr adatoms on bare faces of compounds and semiconductors, in which the substrate changes"], "substrate": "The cell has Ti₄₈O₉₆ and one adatom, in 11.33 × 10.25 Å at 90°, and is 28.3 Å high. The slab was cut from the bulk crystal, with 4 corrugated layers, of which the lowest is held. Its back is bare. Its lattice constants are r²SCAN+rVV10's. The clean slab was relaxed in each semilocal method, also from one random shake, which found nothing lower by over 0.02 eV.", "method": {"r²SCAN+rVV10": "Plane-wave PAW in the DFT code, with a cutoff of 570 eV (the middle of a smooth one), 2 × 2 k-points shifted off Γ, Gaussian smearing of 0.01 eV extrapolated to zero, and a dipole correction. Spin is collinear, with a free moment. Each site and saddle is converged to 0.03 eV/Å on DFT's own forces, and each saddle's DFT curvature along its path is negative or nearly zero, unless a doubt says otherwise. Forces had an SCF tolerance of 1e-6 eV an atom, which is looser than the default. Each energy had the default, and the program's search for lower electronic states.", "rev-vdW-DF2": "Converged in the same way in the same cell, with a cutoff of 510 eV. Its points began at r²SCAN+rVV10's, and it had no search of its own for other sites or paths.", "PBEsol": "Converged in the same way in the same cell, with a cutoff of 510 eV. Its points began at r²SCAN+rVV10's, and it had no search of its own for other sites or paths.", "HSE06+D3(BJ)": "Single points on r²SCAN+rVV10's structures, at 510 eV, with the search for lower electronic states. D3 has its published weights, under which its coefficients can jump along a path, so the barriers are HSE06's without it. Only each route's highest saddle was repeated.", "search": "The learned potential PET-MAD-S v1.6.0, corrected to this case's 128 r²SCAN+rVV10 points, proposed the structures. From 14 unlike places it found 3 sites and traced 5 paths between sites. Exchange with the surface's atoms isn't covered. Every energy here is DFT's, but which sites a saddle joins, and the stability of each point in other directions, rest on that corrected potential. One more round let routes stop at minima beneath the surface that lie above the lowest site, and gave no clearly lower route on the corrected potential.", "left_out": "The energies have no zero-point or thermal part, and no spin–orbit coupling. The cell is neutral, and the surface has no defects but those named."}, "known_errors": ["Against 87 measured barriers on flat faces, mostly of metals, r²SCAN+rVV10's median error is 26% (0.08 eV), more often too high than too low, which misses our mark of 20%. Between cases that share an adatom or a substrate and differ by over 0.1 eV, it has the right order in 169 of 186 pairs, with a mean error of 47% of the mean difference. The measurements have errors too, and those of different laboratories sometimes differ severalfold. Only 9 of them aren't on metals (Ge(001), Si(001), TiO2(110), graphene), and there the median error is 31% (0.09 eV), or 26% in PBEsol.", "Against 26 measured adsorption energies of metal atoms, nearly all on metals, r²SCAN+rVV10's median error is 26% (0.53 eV; always guessing the measured median gives 15%), and it binds too strongly in 21. That misses our mark of 10%.", "A harder search from other starts, begun on another potential, was made for 19 random cases of this sort (4 slower ones, on the less symmetric faces above all, had not ended, and may do worse). It changed 1 of 18 barriers by over 0.03 eV (+0.12 eV), and 3 more had a value in only one of the searches. Rearranged structures are only met by chance, and it met one over 0.1 eV below the usual search's lowest in 4 of those cases. In one its lowest site was 0.1 eV (3%) lower.", "Thicker or wider slabs of this sort weren't tried with an adatom."], "meanings": "An adsorption energy is from the clean slab and the free atom, and is negative where the atom binds. A barrier for hopping is the highest saddle on the lowest route that was found from the adatom's lowest site to a copy of it, less that site's energy. A structure counts as rearranged, and not as a site, if an atom of the slab has left its place, or if the adatom lies over 2 Å below where it would touch the slab from above (by covalent radii).", "doubts": ["Some of these results are doubtful; see the notes after them."], "energies_eV": {"barrier for hopping, in the easiest direction": {"r²SCAN+rVV10": 1.935, "rev-vdW-DF2": 1.743, "PBEsol": 1.803, "HSE06": 1.568}, "adsorption energy": {"r²SCAN+rVV10": -6.169, "rev-vdW-DF2": -6.617, "PBEsol": -7.054, "HSE06+D3(BJ)": -5.618}, "adsorption energy in the rearranged structure": {"r²SCAN+rVV10": -7.691}}, "not_found": ["r²SCAN+rVV10 has no barrier for hopping in any other direction, as it didn't converge on a saddle at the top of the path."], "agreement_between_methods": ["The barrier for hopping spans 0.367 eV among these 4 methods, or 21% of their mean size.", "The adsorption energy spans 1.436 eV among these 4 methods, or 23% of their mean size.", "They agree on the sign of each energy that more than one of them gives."], "rates_per_second": {"about": "At 25, 100, 250 and 400 °C, for crossing one copy of that saddle from the site that its barrier counts from, by transition-state theory with no tunnelling or recrossing. Every method takes r²SCAN+rVV10's prefactors, which treat the adatom alone, on a held slab, as a quantum harmonic oscillator. The prefactors haven't been checked against measurements, and an error of 0.1 eV in a barrier changes a rate 49-fold at 25 °C and 5.6-fold at 400 °C.", "hopping, in the easiest direction": {"prefactor": "4.8e12, 4.8e12, 4.8e12, 4.8e12 (from vibrations of 5.8, 6.7 and 8.4 THz at the site, and 7.7 and 9.0 THz across the saddle)", "r²SCAN+rVV10": "9.4e-21, 3.5e-14, 1.1e-6, 1.6e-2", "rev-vdW-DF2": "1.7e-17, 1.4e-11, 7.7e-5, 4.3e-1", "PBEsol": "1.6e-18, 2.1e-12, 2.0e-5, 1.5e-1", "HSE06": "1.5e-14, 3.2e-9, 3.8e-3, 8.7e0", "fastest_over_slowest": "1.6e6, 9.1e4, 3.4e3, 5.6e2"}}, "routes_in_r²SCAN+rVV10": {"barrier for hopping, in the easiest direction": "The route runs along [010]. On the corrected potential the route has 2 moves, of 2.5 and 2.5 Å, and advances by (3.8, 0.0) Å."}, "sites_and_saddles_in_r²SCAN+rVV10": {"lowest site": {"nearest_neighbours_A": "2 O at 2.01, 2 O at 2.07, 2 Ti at 3.01, 2 Ti at 3.20", "height_over_the_clean_slab's_outermost_atom_A": 0.6, "most_displaced_atom_of_the_slab": "O, by 0.55 Å", "adatom's_Bader_charge_e": 2.0, "adatom's_Hirshfeld_moment_muB": 0.82, "cell's_moment_muB": 2.0, "highest_filled_and_lowest_empty_level_at_the_sampled_k_points_from_the_vacuum_eV": {"r²SCAN+rVV10": [-3.99, -3.86], "HSE06+D3(BJ)": [-3.93, -3.65]}, "atoms_around_the_adatom_A": "Zr 0.00 0.00 0.00; O -1.96 -0.06 -0.47; O 1.96 -0.06 -0.47; O 0.00 -1.87 -0.88; O 0.00 1.43 -1.49; Ti -2.00 -1.65 -1.52; Ti 2.00 -1.65 -1.52; Ti 1.98 1.27 -2.17; Ti -1.98 1.27 -2.17; O 1.88 -0.63 -2.96; O -1.88 -0.63 -2.96; O 1.89 3.02 -1.30; O -1.89 3.02 -1.30; Ti 0.00 3.54 -1.41"}, "saddle of the hop in the easiest direction": {"energy_over_the_lowest_site_eV": 1.935, "nearest_neighbours_A": "1 O at 1.94, 1 O at 2.00, 1 O at 2.12, 1 Ti at 2.50", "height_over_the_clean_slab's_outermost_atom_A": 0.7, "most_displaced_atom_of_the_slab": "O, by 0.59 Å", "adatom's_Bader_charge_e": 1.88, "adatom's_Hirshfeld_moment_muB": 0.12, "highest_filled_and_lowest_empty_level_at_the_sampled_k_points_from_the_vacuum_eV": {"r²SCAN+rVV10": [-3.6, -3.43], "HSE06+D3(BJ)": [-3.42, -3.1]}, "adatom's_rough_share_of_the_motion_along_the_path": 0.55, "atoms_around_the_adatom_A": "Zr 0.00 0.00 0.00; O -0.37 -1.83 -0.51; O -0.30 1.79 -0.83; O 1.39 0.02 -1.60; Ti -0.36 -0.60 -2.40; O -2.03 0.04 -1.71; Ti 1.63 2.11 -1.54; Ti -2.22 2.07 -1.49; Ti -0.33 -3.34 -1.61; O 3.44 -1.56 -0.63; O -0.33 -2.35 -3.12; O 3.46 1.49 -1.41; Ti 3.53 -0.36 -2.08; O 1.76 3.66 -0.71; O -0.28 0.06 -4.16"}, "other site 1": {"energy_over_the_lowest_site_eV": 1.876, "nearest_neighbours_A": "1 O at 1.95, 1 O at 2.00, 2 O at 2.26, 1 Ti at 2.47", "height_over_the_clean_slab's_outermost_atom_A": 0.66, "most_displaced_atom_of_the_slab": "O, by 0.59 Å", "adatom's_Bader_charge_e": 1.91, "adatom's_Hirshfeld_moment_muB": 0.01, "highest_filled_and_lowest_empty_level_at_the_sampled_k_points_from_the_vacuum_eV": {"r²SCAN+rVV10": [-3.58, -3.42]}, "atoms_around_the_adatom_A": "Zr 0.00 0.00 0.00; O 0.00 -1.89 -0.47; O 0.00 1.82 -0.83; O -1.66 0.00 -1.54; O 1.66 0.00 -1.54; Ti 0.00 -0.65 -2.38; Ti -1.93 2.06 -1.48; Ti 1.93 2.06 -1.48; Ti 0.00 -3.39 -1.57; O 0.00 -2.40 -3.09; O -3.75 -1.61 -0.58; O 3.75 -1.61 -0.58; O 0.00 0.02 -4.12"}, "rearranged structure": {"energy_over_the_lowest_site_eV": -1.522, "place": "beneath the surface", "nearest_neighbours_A": "1 O at 1.91, 1 O at 2.02, 2 O at 2.06, 1 O at 2.23, 1 Ti at 3.01, 1 Ti at 3.16", "height_over_the_clean_slab's_outermost_atom_A": -0.36, "most_displaced_atom_of_the_slab": "Ti, by 2.55 Å, with its neighbours 1 O at 1.88, 2 O at 1.91, 1 O at 1.95, 1 O at 1.98, 2 Ti at 2.85, 3 Ti at 3.01, 1 Zr at 3.01 Å", "adatom's_Bader_charge_e": 2.61, "adatom's_Hirshfeld_moment_muB": 0.0, "highest_filled_and_lowest_empty_level_at_the_sampled_k_points_from_the_vacuum_eV": {"r²SCAN+rVV10": [-4.24, -4.1]}, "atoms_around_the_adatom_A": "Zr 0.00 0.00 0.00; O 0.00 1.86 0.42; O 0.00 0.50 -1.96; O -1.97 -0.61 0.04; O 1.97 -0.61 0.04; O 0.00 -2.01 -0.95; Ti 0.00 -1.21 -2.76; Ti 0.00 2.98 -1.05; Ti -2.01 -2.42 -0.88; Ti 2.01 -2.42 -0.88; Ti 3.81 0.01 -0.40; Ti -3.81 0.01 -0.40; O -1.90 3.17 -1.03; O 1.90 3.17 -1.03; O -1.77 -1.87 -3.00; O 1.77 -1.87 -3.00; O -1.97 -3.60 0.49; O 1.97 -3.60 0.49; O 3.79 1.61 0.42; O -3.79 1.61 0.42"}}, "clean_surface": {"band_edges_on_a_Γ_centred_2x2_mesh_from_the_vacuum_eV": {"r²SCAN+rVV10": [-7.74, -4.99], "HSE06+D3(BJ)": [-8.47, -4.58]}, "the_same_at_the_k_points_of_the_adatom's_runs,_which_can_miss_the_edges": {"r²SCAN+rVV10": [-7.77, -4.86], "HSE06+D3(BJ)": [-8.5, -4.44]}}, "free_atom": {"moment_muB": {"r²SCAN+rVV10": 4.0, "rev-vdW-DF2": 2.0, "PBEsol": 4.0, "HSE06+D3(BJ)": 4.0}, "note": "Each is that method's lowest state, while the real atom has 2 unpaired electrons (by ASE's table)."}, "notes_on_the_results": {"doubts": ["The search met a structure in which the atom has gone beneath the surface, or displaced or reacted with its atoms, and which is 1.52 eV lower in r²SCAN+rVV10. So any barriers are those of a metastable adatom, and the barrier to that structure, which wasn't calculated, may be lower.", "For the saddle of the hop in the easiest direction and other site 1, the program warned in r²SCAN+rVV10 that it couldn't confirm the electronic state as the lowest.", "For the lowest site and saddle of the hop in the easiest direction, the program warned in HSE06+D3(BJ) that the gap may close between the k-points.", "In r²SCAN+rVV10 the spin differs between a site and its saddle. The barrier assumes that it changes freely, and a crossing of the two states elsewhere on the path could lie higher."]}, "run_times": ["r²SCAN+rVV10 relaxation of a clean slab (144 atoms): 575 s on 16 vCPUs (Intel Xeon).", "search for sites and paths on the learned potential PET-MAD-S v1.6.0 (145 atoms): 901 s on 16 vCPUs (AMD EPYC).", "r²SCAN+rVV10 single points that steer the search in the DFT code, 14 runs (145 atoms): 313 to 2,739 s each on 16 vCPUs (AMD EPYC, AMD EPYC 9755, Intel Xeon, Intel Xeon 6975P-C).", "search for sites and paths on the learned potential PET-MAD-S v1.6.0, corrected to the DFT points so far, 8 runs (145 atoms): 1,731 to 7,358 s each on 16 vCPUs (AMD EPYC, Intel Xeon).", "r²SCAN+rVV10 points that settle a minimum, and its search for lower states, in the DFT code, 4 runs (145 atoms): 2,033 to 3,520 s each on 16 vCPUs (AMD EPYC, Intel Xeon).", "r²SCAN+rVV10 points that settle a saddle, and its search for lower states, in the DFT code, 5 runs (145 atoms): 1,480 to 4,396 s each on 16 vCPUs (AMD EPYC, Intel Xeon).", "r²SCAN+rVV10 points that settle a saddle, and its search for lower states, in the DFT code, 4 runs (145 atoms): 110 to 193 s each on one H100.", "r²SCAN+rVV10 single point of a clean slab, with the search for lower states, in the DFT code (144 atoms): 631 s on 16 vCPUs (Intel Xeon).", "r²SCAN+rVV10 states of a free atom in the DFT code (1 atoms): 752 s on 8 vCPUs (AMD EPYC).", "r²SCAN+rVV10 single point of a clean slab, for its band edges, in the DFT code (144 atoms): 10 s on one H200.", "r²SCAN+rVV10 single points for the adatom's vibrations in the DFT code, 2 runs (145 atoms): 36 to 61 s each on one H100.", "rev-vdW-DF2 relaxation of a clean slab, 2 runs (144 atoms): 95 to 493 s each on 16 vCPUs (AMD EPYC 9755, Intel Xeon).", "rev-vdW-DF2 single point of a clean slab, with the search for lower states, in the DFT code (144 atoms): 409 s on 16 vCPUs (Intel Xeon).", "rev-vdW-DF2 states of a free atom in the DFT code (1 atoms): 83 s on 8 vCPUs (AMD EPYC).", "rev-vdW-DF2 points that settle a minimum, and its search for lower states, in the DFT code (145 atoms): 59 s on one H100.", "rev-vdW-DF2 points that settle a saddle, and its search for lower states, in the DFT code (145 atoms): 71 s on one H100.", "PBEsol relaxation of a clean slab, 2 runs (144 atoms): 51 to 389 s each on 16 vCPUs (AMD EPYC 9755).", "PBEsol single point of a clean slab, with the search for lower states, in the DFT code (144 atoms): 182 s on 16 vCPUs (Intel Xeon 6975P-C).", "PBEsol states of a free atom in the DFT code (1 atoms): 55 s on 8 vCPUs (AMD EPYC).", "PBEsol points that settle a minimum, and its search for lower states, in the DFT code (145 atoms): 53 s on one H100.", "PBEsol points that settle a saddle, and its search for lower states, in the DFT code (145 atoms): 57 s on one H100.", "HSE06+D3(BJ) single point of a clean slab, with the search for lower states, in the DFT code (144 atoms): 79 s on one H100.", "HSE06+D3(BJ) states of a free atom in the DFT code (1 atoms): 553 s on 8 vCPUs (Intel Xeon).", "HSE06+D3(BJ) single point of a clean slab, for its band edges, in the DFT code (144 atoms): 15 s on one H100.", "HSE06+D3(BJ) single points, with the search for lower states, in the DFT code (145 atoms): 504 s on one H100."]}